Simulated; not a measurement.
{"step": "CH3CCH3* → CH3CCH2* + H*", "face": "NiAl(100)", "about": "Part of a network of reactions for the thermal atomic layer deposition of NiAl on itself. The slab was cut from the crystal at rev-vdW-DF2's lattice (a = 2.881 Å), and is 8.6 Å thick, with its lowest 57% of atoms held and Al outermost. In rev-vdW-DF2 its surface energy is 26% above that of the lowest face that was tried, (110), at chemical potentials midway between those of the film's equilibria with its two neighbouring solids. In rev-vdW-DF2's tests of this slab with Cl, CO and an adatom, a finer k-mesh than the energies' moved an energy of adsorption by up to 0.02 eV (1.4%), a wider cell (where the site was the same) by 0.007 eV (0.4%), and more held layers by 0.03 eV (1.9%), where the percentages are of those energies' mean size.", "method": "Plane-wave PAW DFT in our DFT code. rev-vdW-DF2 made the structures and vibrations, from starts that learned potentials proposed, and r²SCAN+rVV10, optB88-vdW and RPBE are single points on those structures. optB88-vdW is close kin to rev-vdW-DF2, so their agreement shows little, and RPBE has no dispersion, so it binds large fragments too weakly. A star marks what is adsorbed. Each fragment is alone in its cell on a clean face, where a film that grows is crowded and rough. Energies are electronic, with no zero-point energy unless they say so. The slab is Al48Ni36, with its lowest 48 atoms held, in a cell of 1.00 nm² by 25 Å, with a dipole correction. Its k-mesh is 2×2 shifted for structures and 3×3 shifted for energies, which are extrapolated from a Gaussian smearing of 0.2 eV. Each energy had a search for lower electronic states. rev-vdW-DF2's also tested for a magnet, and the other methods have spin only where it found one. Wavenumbers are with the slab held still, so by the reduced mass the stretch of a bond to one of its atoms is too low, by up to about half where that atom is much the lighter. Reactants and products are each at their lowest found, and apart, from runs that aren't among those timed here. Atoms count as bonded within 1.22 times the sum of their covalent radii plus 0.1 Å, and hollows of different stacking aren't told apart.", "search": "The learned potential PET-MAD began 18 scans and 40 guesses with the bonds half made, and refined the lowest, which it also tried at 24 other places. Another learned potential climbed from 32 copies of the lowest tops. DFT tried 2 of the lowest paths, and a lower one may exist. Moves between sites and conformers are taken to be faster than the step. One calculator jumped between all these structures, which is the likely cause of any warning on its trajectory's energy.", "known_errors": ["Against 15 barriers of small molecules on Ru, Rh, Ir and NiAl, derived from measurements (three are those of functionals that match molecular beams, one of them RPBE), the mean absolute error was 0.41 eV (46% of the mean size) in rev-vdW-DF2, 0.50 (55%) in r²SCAN+rVV10, 0.35 (39%) in optB88-vdW and 0.16 (18%) in RPBE. On average rev-vdW-DF2 put the 7 from the gas 0.56 eV (77%) too low, the 5 splittings on the surface 0.29 eV (31%) too low and the 3 recombinations 0.28 eV (22%) too high. In rev-vdW-DF2, 29 differences between them of over 0.2 eV (0.87 on average) were 58% off, and 86% had the right sign. So rev-vdW-DF2 missed our pass mark (0.2 eV and 25%, with differences under 50% off and 85% right in sign). RPBE met it. Trends between faces are barely tested. No measured case had a halogen, a precursor or a large ligand, or was on Mo or a silicide.", "A random 162 steps were searched again on PET-MAD alone, about three times as hard and from another seed. In rev-vdW-DF2 its top was over 0.1 eV lower (about 14% of a typical barrier) in 24, and that much higher in 11. Only 10 of the lower ones were converged saddles that lead to the products, and those were at most 0.5 eV lower.", "As a test of the program alone, VASP made r²SCAN+rVV10 single points on the same structures for 1099 steps of smaller fragments without spin. Its barriers differed from our DFT code's by a mean 0.004 eV (0.6% of their mean size), and by at most 0.03."], "outcome": "The top is a saddle that was converged on DFT's forces, with a negative curvature along its mode. DFT relaxations from its two sides gave the structures before and after it. Those could stop at 0.05 eV/Å, so either may be a shelf and no true minimum.", "top_above_the_reactants_eV": {"rev-vdW-DF2": 0.96, "r²SCAN+rVV10": 0.97, "optB88-vdW": 0.96, "RPBE": 1.07, "range": "0.11 eV, 11% of their mean size (0.01 eV without RPBE)"}, "reaction_energy_eV": {"rev-vdW-DF2": -0.29, "r²SCAN+rVV10": -0.38, "optB88-vdW": -0.32, "RPBE": -0.19, "range": "0.19 eV, 64% of their mean size (0.09 eV without RPBE)", "signs": "agree"}, "rates": {"about": "By transition-state theory, at kT/h over the highest in free energy of the top and the two sides, with no tunnelling, diffusion or count of equivalent paths. Where two fragments meet, a constant is per site, and is to be multiplied by both coverages. The adsorbate's atoms vibrate harmonically on a rigid slab, with imaginary modes and those under 50 cm⁻¹ raised to that, which understates the entropy of what is loosely bound.", "°C": [200, 300, 400], "forward": {"rev-vdW-DF2_zero_point_change_to_the_top_eV": -0.16, "rev-vdW-DF2_prefactor_over_the_top_at_300_°C_per_s": "8.7e+12", "log10_rate_constant_per_s": {"rev-vdW-DF2": [4.4, 5.9, 7.0], "r²SCAN+rVV10": [4.2, 5.8, 6.9], "optB88-vdW": [4.4, 5.9, 7.0], "RPBE": [3.2, 5.0, 6.2], "range": [1.2, 0.9, 0.8], "range_without_RPBE": [0.2, 0.1, 0.1]}}, "backward": {"rev-vdW-DF2_zero_point_change_to_the_top_eV": 0.02, "rev-vdW-DF2_prefactor_over_the_top_at_300_°C_per_s": "1.1e+13", "log10_rate_constant_per_s": {"rev-vdW-DF2": [-0.5, 1.9, 3.6], "r²SCAN+rVV10": [-1.5, 1.0, 2.8], "optB88-vdW": [-0.8, 1.6, 3.3], "RPBE": [-0.5, 1.9, 3.5], "range": [1.0, 0.9, 0.8], "range_without_RPBE": [1.0, 0.9, 0.8]}}}, "in_rev-vdW-DF2": {"apart": {"CH3CCH3*": "C to 2 Al", "CH3CCH2*": "C to 2 Al (×2)", "H*": "H to 1 Al"}, "along_the_path": {"before": {"eV_against_the_top_on_the_structures_mesh": -0.96, "parting_C6–H8_Å": 1.11, "bonded": "C to 2 Al"}, "top": {"eV_against_the_top_on_the_structures_mesh": 0.0, "parting_C6–H8_Å": 1.77, "bonded": "C to 2 Al; H to 1 Al"}, "after": {"eV_against_the_top_on_the_structures_mesh": -0.64, "parting_C6–H8_Å": 3.27, "bonded": "C to 1 Al; H to 1 Al"}}, "at_the_top": {"bonds_to_the_slab_Å": {"C5–Al(s)": [2.09, 2.19], "H8–Al(s)": [1.69]}, "own_bonds_Å": {"C1–H2": 1.1, "C1–H3": 1.1, "C1–H4": 1.1, "C1–C5": 1.53, "C5–C6": 1.41, "C6–H7": 1.1, "C6–H9": 1.1}, "bader_charge_e": -1.58, "bader_charges_e": {"C1": 0.01, "H2": 0.0, "H3": -0.04, "H4": -0.0, "C5": -0.98, "C6": -0.05, "H7": -0.03, "H8": -0.55, "H9": 0.04}, "work_function_eV": {"clean": 4.22, "with_it": 3.87}, "largest_move_of_a_slab_atom_Å": 0.2, "wavenumbers_cm-1": "684i 114 121 150 202 248 270 358 461 589 801 875 967 994 1035 1108 1226 1345 1409 1410 1429 1463 2872 2898 2932 2958 3008", "structure_Å": "C1 0.00 0.00 2.75; H2 -0.31 -0.77 3.48; H3 0.90 -0.40 2.25; H4 0.31 0.90 3.32; C5 -1.13 0.31 1.77; C6 -2.17 1.06 2.33; H7 -3.22 0.96 1.99; H8 -2.37 2.70 1.69; H9 -2.10 1.44 3.36; Al(s) -0.27 1.34 0.04; Al(s) -1.71 -0.89 0.15; Al(s) -2.65 3.04 0.05"}}, "run_times": ["a search for a fragment's poses with the learned potential PET-MAD (93 atoms): 621 s on 16 vCPUs (Intel Xeon).", "a search for a step's saddles with the learned potential PET-MAD (93 atoms): 619 s on 16 vCPUs (AMD EPYC).", "rev-vdW-DF2 search for a saddle and its ends in our DFT code, with the learned potential PET-MAD choosing the steps (93 atoms): 634 s on 16 vCPUs (Intel Xeon).", "rev-vdW-DF2 relaxation of a slab in our DFT code (84 atoms): 53 s on 16 vCPUs (Intel Xeon).", "rev-vdW-DF2 single point on a slab in our DFT code, with a search for lower electronic states, 3 runs (84 to 93 atoms): 25 to 516 s each on 16 vCPUs (AMD EPYC, Intel Xeon).", "r²SCAN+rVV10 single point on a slab in our DFT code, with a search for lower electronic states, 2 runs (84 to 93 atoms): 198 to 214 s each on 16 vCPUs (Intel Xeon).", "optB88-vdW single point on a slab in our DFT code, with a search for lower electronic states, 2 runs (84 to 93 atoms): 37 to 96 s each on 16 vCPUs (AMD EPYC, Intel Xeon).", "RPBE single point on a slab in our DFT code, with a search for lower electronic states, 2 runs (84 to 93 atoms): 27 to 58 s each on 16 vCPUs (AMD EPYC, Intel Xeon).", "searches for saddles and their ends with a learned potential, and not DFT (93 atoms): 20 s on one shared H100.", "rev-vdW-DF2 force constants of an adsorbate by finite differences in our DFT code, 2 runs (93 atoms): 410 to 900 s each on 16 vCPUs (AMD EPYC, Intel Xeon)."]}